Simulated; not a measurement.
{"formula": "Ba2HgS5", "space_group": "Pnma", "property": "relaxed structure and ground state", "method": {"name": "r²SCAN", "program": "ABINIT 10.8.3", "in_general": "The crystal is relaxed with density functional theory in ABINIT, a plane-wave PAW code, using r²SCAN, a meta-GGA functional, with spin. DFT starts from a learned potential's guess (PET-MAD or PET-OMat) where that lies near the starting structure, and from the starting structure too where the guess goes far. A few collinear magnetic orders are tried wherever a moment survives, and the relaxation keeps the starting symmetry unless such an order lowers it. All this is at 0 K, for perfectly ordered crystals, without zero-point energy, spin–orbit coupling, a Hubbard U or long-range dispersion forces. ABINIT's PAW files are the JTH set, which was made with PBE."}, "values": {"volume_Å3_per_atom": 28.41, "density_g_per_cm3": 4.64, "formation_energy_eV_per_atom": -1.342, "band_gap_eV": 1.91, "least_direct_gap_eV": 1.91, "magnetic_order": "none"}, "structure": {"cell": {"a": 12.289, "b": 8.761, "c": 8.443}, "sites": [["Ba", "8d", 0.1887, 0.0061, 0.1431], ["Hg", "4c", 0.4912, 0.25, 0.9873], ["S", "4c", 0.1764, 0.25, 0.4435], ["S", "4c", 0.3064, 0.25, 0.9103], ["S", "4c", 0.4723, 0.25, 0.4297], ["S", "8d", 0.0677, 0.5529, 0.8045]], "relaxed_in": "r²SCAN", "starting_structure": "a measured one from the Crystallography Open Database", "before_relaxation": {"space_group": "Pnma", "cell": {"a": 12.19, "b": 8.677, "c": 8.371}, "sites": [["Ba", "8d", 0.1895, 0.0067, 0.1435], ["Hg", "4c", 0.491, 0.25, 0.9878], ["S", "4c", 0.177, 0.25, 0.4436], ["S", "4c", 0.3062, 0.25, 0.9091], ["S", "4c", 0.4736, 0.25, 0.4327], ["S", "8d", 0.0674, 0.5513, 0.8046]]}}, "measured": ["Measured at an unlisted temperature: a = 12.190 Å, b = 8.677 Å and c = 8.371 Å (Islam et al., Inorganic Chemistry, 2014; COD 4338118). The relaxed volume is 2.7% larger. In the measured cell, the relaxed fractional coordinates put every atom within 0.03 Å of its measured place."], "notes_on_the_results": {"notes": ["Relaxed Ba₂HgS₅: space group Pnma, 32 atoms in the primitive cell, 28.41 Å³ per atom, 4.64 g/cm³", "Neighbours: Ba has 9 S at 3.18 to 3.49 Å. Hg has 4 S (1 at 2.35, 1 at 2.36 and 2 at 3.27 Å, the nearest two 178° apart) [HgS₄, with angles of 64, 91 and 178°; 3 more S at 3.74 Å]. S1 has 1 Hg at 2.35 Å and 4 Ba (2 at 3.26 and 2 at 3.32 Å). S2 has 1 Hg at 2.36 Å and 4 Ba (2 at 3.18 and 2 at 3.24 Å). S3 has 2 S at 2.08 Å (112° apart) and 4 Ba (2 at 3.47 and 2 at 3.49 Å). S4 has 1 S at 2.08 Å, 3 Ba (1 at 3.21, 1 at 3.26 and 1 at 3.31 Å) and 1 Hg at 3.27 Å.", "Formation energy: −1.342 eV per atom, from bcc Ba (space group Im-3m), solid Hg (space group R-3m) and orthorhombic S₈ (space group Fddd).", "Magnetism: no moments survive from a start with parallel spins.", "Band gap (r²SCAN): 1.91 eV, direct, at a point near k = (0, 0, 0.42). Here k is in the reciprocal axes of the conventional cell."]}, "run_times": {"this_calculation": ["The learned potential PET-MAD, first guess at the structure, which DFT may not use (32 atoms): 11 s on 4 vCPUs (AMD EPYC).", "ABINIT, r²SCAN single point, 2 runs (32 atoms): 12 min (24 k-points) and 14 min (8 k-points, spin-polarised, light settings) on 16 vCPUs (AMD EPYC).", "The learned potential PET-OMat, finite-difference Hessian to precondition DFT's relaxation (32 atoms): 12 s on 4 vCPUs (AMD EPYC).", "ABINIT, r²SCAN relaxation (32 atoms, 8 k-points, 3 steps): 25 min on 16 vCPUs (AMD EPYC).", "ABINIT, r²SCAN single point with band energies (32 atoms, 18 k-points, bands at 59 k-points): 25 min on 16 vCPUs (AMD EPYC).", "Together these used 20 vCPU-hours."]}}